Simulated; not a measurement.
{"formula": "Bi3In4S10", "space_group": "P-1", "property": "doping limits", "method": {"name": "r²SCAN supercells of the charged native defects, at one k-point, corrected for their size, and set against HSE06's band edges", "program": "VASP 6.6.1, with our DFT code for the band edges and the permittivity, and pydefect 0.10.1 for the correction", "known_error": "Where two crystals' limits differed by 0.75 eV or more, the one with the lower value had reached the higher measured carrier density in 26 of 26 p-type pairs, mostly against three oxides, and 36 of 47 n-type ones, and in wide gaps the limits can be too hopeful by 0.7 eV or more."}, "notes": ["A limit is the Fermi level at which the first of these native defects costs nothing, and says nothing of whether a dopant dissolves or is shallow.", "The remaining notes are on the crystal's structure and ground state.", "Without spin–orbit coupling, the gap in r²SCAN of a compound of Pb, Bi or Po can be far wider than the real one, as it is in PbTe and Bi₂Te₃.", "With spin–orbit coupling a gap in r²SCAN is usually too narrow, so it needn't be nearer the real one than the gap without."], "caution": "Some of these results are doubtful; see the notes after them.", "structure": {"cell": {"a": 7.705, "b": 11.677, "c": 17.923, "alpha": 82.18, "beta": 89.96, "gamma": 89.96}, "sites": [["Bi", "2i", 0.0764, 0.247, 0.1163], ["Bi", "2i", 0.1242, 0.4443, 0.8117], ["Bi", "2i", 0.1271, 0.3099, 0.3659], ["Bi", "2i", 0.3276, 0.751, 0.8837], ["Bi", "2i", 0.3748, 0.5397, 0.1894], ["Bi", "2i", 0.3763, 0.6893, 0.6342], ["In", "2i", 0.1254, 0.0892, 0.7618], ["In", "2i", 0.125, 0.4026, 0.5798], ["In", "2i", 0.1248, 0.957, 0.4153], ["In", "2i", 0.1286, 0.8754, 0.0598], ["In", "2i", 0.3745, 0.0435, 0.5842], ["In", "2i", 0.375, 0.5993, 0.4199], ["In", "2i", 0.3759, 0.9161, 0.2372], ["In", "2i", 0.3786, 0.1277, 0.9457], ["S", "2i", 0.1198, 0.2622, 0.9715], ["S", "2i", 0.1198, 0.4789, 0.1022], ["S", "2i", 0.1225, 0.0453, 0.2725], ["S", "2i", 0.1244, 0.6678, 0.7405], ["S", "2i", 0.1252, 0.1859, 0.6188], ["S", "2i", 0.125, 0.6173, 0.5235], ["S", "2i", 0.1253, 0.8974, 0.5603], ["S", "2i", 0.1249, 0.9797, 0.9133], ["S", "2i", 0.1261, 0.7807, 0.1971], ["S", "2i", 0.1268, 0.543, 0.3305], ["S", "2i", 0.3686, 0.5193, 0.8976], ["S", "2i", 0.3702, 0.7327, 0.0278], ["S", "2i", 0.3723, 0.9556, 0.7275], ["S", "2i", 0.3753, 0.1028, 0.4391], ["S", "2i", 0.3747, 0.2196, 0.8069], ["S", "2i", 0.3753, 0.3836, 0.4767], ["S", "2i", 0.3765, 0.0178, 0.0863], ["S", "2i", 0.3756, 0.3215, 0.257], ["S", "2i", 0.3763, 0.4563, 0.67], ["S", "2i", 0.3756, 0.8163, 0.3804]], "relaxed_in": "r²SCAN", "starting_structure": "a calculated one from the Materials Project"}, "values": {"host_band_gap_eV": 1.58, "p_type_limit_above_valence_band_eV": 0.61, "n_type_limit_below_conduction_band_eV": 0.31, "growth_for_these_limits": "the only one that competing phases leave", "are_only_lower_bounds": true}, "ground_state": {"method": "r²SCAN", "program": "our DFT code", "energy_above_hull_meV_per_atom": 9, "magnetic_order": "none"}, "notes_on_the_results": {"notes": ["The limits are from vacancies of Bi, In and S; the vacancy of a whole Bi₂ group; interstitial Bi, In and S; the antisites Bi on In, Bi on S, In on Bi, In on S, S on Bi and S on In. Of the sites of Bi, In and S, only three each were calculated. Net charges are in brackets, with any spin. The elements' usual charges are no guide here, so each is taken with its electrons paired at growing charges of both signs, up to one that is too great for it, and beyond 4 only as far as its ions' full charges lead. Unpaired electrons are tried where one of those states has a level for them. A listed state needn't be the defect's stable one anywhere in the gap, and at a high charge may include carriers that the host traps beside it. A defect that rebuilds its bonds in a way that wasn't calculated may cost less, which would make a limit too hopeful. No group was calculated as an interstitial. The supercell has 136 atoms, and its images lie 14.0 Å apart. There, at one mean-value k-point, away from Γ, VASP relaxed 314 defect structures with PBEsol, and then, with r²SCAN, each defect's best at each charge that it held. A relaxation stops, often at its first step in the second functional, once it is predicted to gain under 4 meV more in the first or 8 meV in the second, and that gain is counted. One that runs out of steps may have up to 50 meV left. The size correction (after Kumagai and Oba) uses a static permittivity of 32 to 62 by axis.", "Aligned by the mean electrostatic potential, HSE06's valence-band top lies 0.24 eV below r²SCAN's, and its conduction-band bottom 0.06 eV above r²SCAN's, whose gap is 1.27 eV with the supercell's settings. These values leave out spin–orbit coupling, which narrows the ground state's gap by 0.28 eV. The chemical potentials are bounded by the crystal's competing phases, calculated in our DFT code with r²SCAN at 0 K. Any lower form of its own formula is ignored. These energies put the crystal 9 meV per atom above its competing phases of other formulas, which is within the functional's error, so it is taken as level with them, which narrows the chemical potentials' range or fixes them.", "p-type limit: 0.61 eV, counted from the valence-band top into the gap. With the Fermi level there, interstitial Bi (5+) costs nothing. This is with chemical potentials, counted from the elements at 0 K, of 0.00 eV for Bi, −0.82 eV for In and −0.73 eV for S, in equilibrium with elemental Bi, solid In₂S₃ from the Materials Project and solid BiInS₃ (structure by analogy).", "In that growth, with the Fermi level at the valence-band top, the formation energies, in the order in which the donors would pin it, are −3.03 eV for interstitial Bi (5+), −1.74 eV for interstitial Bi (3+), −1.70 eV for interstitial In (3+), −1.98 eV for Bi on In (4+), −1.89 eV for the S vacancy (4+), −2.29 eV for Bi on S (5+), −2.20 eV for In on S (5+), −2.95 eV for Bi on S (7+), −1.69 eV for In on Bi (4+), −1.65 eV for Bi on S (4+, spin 1/2), −1.18 eV for Bi on In (3+, spin 1/2), −0.75 eV for interstitial Bi (2+, spin 1/2), −0.75 eV for In on Bi (2+), −0.74 eV for interstitial In (2+, spin 1/2), −1.44 eV for In on S (4+, spin 1/2), −0.69 eV for the S vacancy (2+), −0.99 eV for Bi on S (3+), −0.86 eV for In on S (3+), −1.00 eV for interstitial S (4+), −0.17 eV for Bi on S (2+, spin 1/2), −0.23 eV for the Bi vacancy (3+), −0.04 eV for interstitial Bi (+), 0.04 eV for In on S (2+, spin 1/2), 0.12 eV for S on Bi (3+), 0.15 eV for interstitial S (2+), 0.20 eV for Bi on In (2+), 0.18 eV for interstitial In (+), 0.77 eV for the In vacancy (3+), 1.25 eV for S on In (3+), 0.42 eV for Bi on S (+), 0.43 eV for the Bi vacancy (+), 1.13 eV for S on Bi (2+, spin 1/2), 0.64 eV for In on S (+), 1.44 eV for the In vacancy (2+, spin 1/2), 1.77 eV for the Bi₂ vacancy (2+), 1.24 eV for S on Bi (+), 1.58 eV for the In vacancy (+) and 2.52 eV for S on In (+). For In on Bi (3+) there is only a rough estimate from PBEsol, by which it would pin the Fermi level later. Interstitial Bi (5+) has 5 S at 2.62 to 2.82 Å, and 2 Bi atoms have moved 0.8 to 0.9 Å away from it.", "n-type limit: 0.31 eV, counted from the conduction-band bottom into the gap. With the Fermi level there, the Bi vacancy (3−) and the Bi₂ vacancy (4−) cost nothing. This is in the same growth.", "In that growth, with the Fermi level at the conduction-band bottom, the formation energies, in the order in which the acceptors would pin it, are −0.93 eV for the Bi vacancy (3−), −1.23 eV for the Bi₂ vacancy (4−), −0.24 eV for the S vacancy (2−), −0.31 eV for the In vacancy (3−), −0.08 eV for Bi on S (−), −0.06 eV for In on Bi (2−), 0.02 eV for the Bi vacancy (−), 0.15 eV for the S vacancy (4−), 0.37 eV for the Bi₂ vacancy (2−), 0.82 eV for S on Bi (3−), 0.34 eV for In on Bi (−, spin 1/2), 0.46 eV for the S vacancy (−, spin 1/2), 1.51 eV for S on In (3−), 1.61 eV for In on S (3−), 1.77 eV for S on Bi (2−, spin 1/2), 1.79 eV for interstitial S (2−), 2.38 eV for S on In (2−, spin 1/2), 1.21 eV for the In vacancy (−), 1.25 eV for interstitial Bi (−), 1.27 eV for S on Bi (−), 1.49 eV for interstitial S (−, spin 1/2), 1.78 eV for In on S (−) and 2.47 eV for S on In (−). Where a defect costs more at a greater charge, by these energies it never takes that charge with the Fermi level in the gap. Around the Bi vacancy (3−), its 7 nearest S (at first 2.71 to 3.24 Å away) move about 0.05 Å outwards.", "The Bi₂ vacancy (4+), the Bi₂ vacancy (3+) and Bi on In (+) are left out, since each doesn't hold that charge here, and takes electrons from the valence band or from distant atoms. The Bi vacancy (5−), the Bi vacancy (4−), the Bi₂ vacancy (6−), the Bi₂ vacancy (5−), interstitial Bi (3−), interstitial Bi (2−), interstitial In (−), interstitial S (4−), interstitial S (3−), Bi on In (2−), Bi on In (−), Bi on S (3−), Bi on S (2−), In on Bi (4−), In on Bi (3−), In on S (2−), S on Bi (5−), S on Bi (4−), S on In (5−) and S on In (4−) are left out, since each doesn't hold that charge here, and gives electrons to the conduction band or to distant atoms. The S vacancy (3−) is left out, since it gave no energy, so a limit may in truth lie deeper in the gap. Whether a defect holds a charge was tested only in PBEsol or r²SCAN, so a state that is left out might be held with the Fermi level between r²SCAN's band edge and HSE06's. A hole or an electron in a wide orbital that is made of a band's own states is taken to move with that band's edge from r²SCAN to HSE06. The formation energies above include that change, which is 0.48 eV for Bi on In (2+), 0.06 eV for interstitial S (−, spin 1/2), 0.13 eV for In on S (−) and 0.13 eV for In on S (3−).", "The remaining notes are on the crystal's structure and ground state.", "The crystal's relaxation began in space group P1 with 68 atoms in the primitive cell, and ended within 0.03 Å of the higher symmetry of space group P-1.", "The ground state's band edges weren't searched for again with spin–orbit coupling, so its gap with that may be too wide."]}, "run_times": {"this_property": ["Our DFT code, r²SCAN single point, 2 runs (68 atoms): 26 s (8 k-points) and 80 s (30 k-points) on 16 vCPUs (Intel Xeon).", "Our DFT code, HSE06 single point with band energies (68 atoms, 4 k-points, bands at 3 k-points): 3.8 h on 32 vCPUs (Intel Xeon).", "Our DFT code, r²SCAN single point with band energies (68 atoms, 18 k-points, bands at 4 k-points): 94 s on 16 vCPUs (Intel Xeon).", "Our DFT code, r²SCAN DFPT Γ-point phonons, permittivity and Born charges with their ground state (68 atoms, 12 k-points, further k-points of its own for the field's response): 79 min on 16 vCPUs (Intel Xeon).", "pydefect, finite-size charge corrections, 377 runs: 2 to 4 s each on 4 vCPUs, summing to 14 min.", "Its runs, timed or not, include those on the perfect crystal, and any on an element, but not those behind its hull of competing phases."]}}